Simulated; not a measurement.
{"material": "4 layers of BN, stacked as Ab Bc Ab Ba", "series": ["4 layers of BN: the stacking changes"], "method": "Plane-wave PAW DFT in VASP, with static nuclei and a dipole correction, for a free-standing stack. It's relaxed in r²SCAN+rVV10 at 550 eV and 15×15 k-points, and again in each of rev-vdW-DF2, optB86b-vdW and LDA, on that method's own lattice. The lattice is the lone layer's. HSE06-D3(BJ) gives single points on the r²SCAN+rVV10 structures, at 450 eV and 12×12 k-points. Levels are generalised Kohn–Sham ones, on the mesh and the lines of symmetry, or for HSE06 on its mesh and at the main method's edges and valleys. Spin–orbit coupling is left out unless it's named, and starts with spin were tried in r²SCAN+rVV10. Each layer's type of structure is assumed, and it may never have been made in that form. The stacking is chosen, and keeps its threefold symmetry. It needn't be the lowest. The FFT grids are set by hand, so that compared runs share them, and VASP warns wherever one is under its accurate size.", "definitions": "A stacking's letters are its planes' sites from the bottom, with capitals for the anions and a space between layers. Two layers are parallel if the sites run the same way from the first plane of each to its second. The binding energy is against the layers alone on the same lattice, per area of one interface, and a spacing is between the facing planes of atoms. The potential's step is the electrostatic potential in the vacuum above less that below, and so is positive where the dipole points up. An electron's vacuum level is that much higher below than above. The polarisation is the dipole per area, which is ε₀ times the step. The moved electrons are those that cross the middle of a gap as the layers are put together.", "known_errors": ["Against measurements, r²SCAN+rVV10's mean absolute error, as a share of their mean, is 16% for the steps of BN's and four dichalcogenides' parallel stacks of 2 to 6 layers (chiefly Wang et al., arXiv:2108.07659, and Cao et al., arXiv:2407.20303; 14 values, mostly too low; 18% in changes between like cases, with 13 of 16 the right way; mark met); 0.3% for hexagonal layers' lattice constants, against their bulk crystals' (11 values, mostly too high; 2.2% in changes between like cases, with 53 of 53 the right way; mark met); 1.6% for the distances between layers' middles, against their bulk crystals' (13 values, mostly too high; 3.4% in changes between like cases, with 67 of 67 the right way; mark met). The marks are our own, and were set beforehand.", "r²SCAN+rVV10's steps are 10% off measured ones in bilayers and 20% in thicker stacks, for BN and dichalcogenides. It puts MoS₂'s above those of WS₂, MoSe₂ and WSe₂, where the one study of all four puts it lowest.", "The LDA has no long-range dispersion. Its binding energies in an early sample of bilayers differ from r²SCAN+rVV10's by 34% (144 cases, mostly below, and 50% at worst).", "Band edges and gaps weren't checked against measurements. These methods' gaps, HSE06's included, are usually under a free layer's quasiparticle gap."], "layers": [{"layer": "BN", "structure": "a flat honeycomb", "r²SCAN+rVV10": {"own_lattice_constant_A": 2.498, "strain_percent": 0.0, "size_of_its_own_step_V": 0.0}}], "each_layer_against_the_one_below": ["parallel", "parallel", "antiparallel"], "lattice_constant_A": {"r²SCAN+rVV10": 2.498, "rev-vdW-DF2": 2.509, "optB86b-vdW": 2.51, "LDA": 2.489}, "binding_energy_meV_per_A2": {"r²SCAN+rVV10": 21.19, "LDA": 10.22}, "spacings_from_the_bottom_A": {"r²SCAN+rVV10": [3.277, 3.264, 3.286], "rev-vdW-DF2": [3.272, 3.259, 3.285], "optB86b-vdW": [3.258, 3.247, 3.271], "LDA": [3.227, 3.228, 3.248]}, "potential's_step_mV": {"r²SCAN+rVV10": -4.3, "rev-vdW-DF2": -4.1, "optB86b-vdW": -3.8, "LDA": -0.1, "HSE06-D3(BJ)": -4.3}, "methods_agree_on_its_sign": "too small to tell in some", "polarisation_pC_per_m": {"r²SCAN+rVV10": -0.038, "rev-vdW-DF2": -0.036, "optB86b-vdW": -0.034, "LDA": -0.001, "HSE06-D3(BJ)": -0.038}, "rise_of_the_mean_potential_at_the_atoms_from_each_layer_to_the_next_mV": {"r²SCAN+rVV10": [138.5, -116.5, -26.7], "rev-vdW-DF2": [156.8, -132.0, -30.6], "rev-vdW-DF2 with spin–orbit coupling": [156.8, -132.0, -30.6], "optB86b-vdW": [156.9, -136.3, -26.0], "LDA": [157.3, -139.4, -19.6], "HSE06": [130.2, -111.4, -23.3]}, "electrons_moved_up_across_each_gap_1e12_per_cm2": {"r²SCAN+rVV10": [-3.29, 3.22, 0.14]}, "gap_eV": {"r²SCAN+rVV10": 4.929, "rev-vdW-DF2": 4.3, "rev-vdW-DF2 with spin–orbit coupling": 4.3, "optB86b-vdW": 4.314, "LDA": 4.181, "HSE06": 5.664}, "valence_and_conduction_edges_against_the_vacuum_above_eV": {"r²SCAN+rVV10": [-6.094, -1.165], "rev-vdW-DF2": [-6.04, -1.739], "rev-vdW-DF2 with spin–orbit coupling": [-6.04, -1.739], "optB86b-vdW": [-6.009, -1.694], "LDA": [-6.134, -1.953], "HSE06": [-6.626, -0.962]}, "their_places": {"r²SCAN+rVV10": ["0.95 of the way from Γ to K, with 0%, 1%, 38% and 61% on the layers from the bottom", "M, with 8%, 48%, 34% and 11% on the layers from the bottom"], "rev-vdW-DF2 with spin–orbit coupling": ["0.95 of the way from Γ to K, with 0%, 0%, 36% and 63% on the layers from the bottom", "M, with 7%, 47%, 34% and 12% on the layers from the bottom"], "HSE06": ["0.95 of the way from Γ to K, with 0%, 1%, 38% and 61% on the layers from the bottom", "M, with 8%, 44%, 35% and 13% on the layers from the bottom"]}, "r²SCAN+rVV10_structure": {"cell_A": [[2.1632, -1.2489, 0.0], [2.1632, 1.2489, 0.0], [0.0, 0.0, 24.0]], "fractional_positions": {"N": "0.0000 0.0000 0.2953; 0.3333 0.3333 0.4319; 0.0000 0.0000 0.5679; 0.3333 0.3333 0.7049", "B": "0.3333 0.3333 0.2954; 0.6667 0.6667 0.4319; 0.3333 0.3333 0.5679; 0.0000 0.0000 0.7048"}}, "run_times": ["r²SCAN+rVV10 relaxation in VASP, 3 runs (2 atoms): 38 to 69 s each on 8 vCPUs (AMD EPYC).", "r²SCAN+rVV10 relaxation in VASP (8 atoms): 565 s on 16 vCPUs (AMD EPYC).", "r²SCAN+rVV10 single point and bands in VASP (8 atoms): 74 s on 32 vCPUs (AMD EPYC).", "rev-vdW-DF2 relaxation in VASP, 3 runs (2 to 8 atoms): 31 to 388 s each on 8 vCPUs (AMD EPYC).", "rev-vdW-DF2 single point and bands in VASP (8 atoms): 71 s on 16 vCPUs (AMD EPYC).", "rev-vdW-DF2 single point and bands with spin–orbit coupling in VASP (8 atoms): 274 s on 32 vCPUs (AMD EPYC).", "optB86b-vdW relaxation in VASP, 3 runs (2 to 8 atoms): 43 to 504 s each on 8 vCPUs (AMD EPYC, Intel Xeon).", "optB86b-vdW single point and bands in VASP (8 atoms): 61 s on 16 vCPUs (AMD EPYC).", "LDA relaxation in VASP, 3 runs (2 to 8 atoms): 16 to 195 s each on 8 vCPUs (AMD EPYC).", "LDA single point and bands in VASP (8 atoms): 36 s on 16 vCPUs (Intel Xeon).", "r²SCAN+rVV10 single points with spin in VASP (8 atoms): 384 s on 16 vCPUs (AMD EPYC).", "r²SCAN+rVV10 single points of the layers, together and alone, in VASP (8 atoms): 266 s on 16 vCPUs (AMD EPYC).", "HSE06-D3(BJ) single point in VASP (8 atoms): 331 s on 32 vCPUs (AMD EPYC)."]}